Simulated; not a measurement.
{"formula": "Pd4Ag3Sb", "space_group": "I4/mmm", "property": "band gap", "method": {"name": "HSE06, without phonons or spin–orbit coupling, but for the values that name the coupling", "program": "dft", "known_error": "In our tests HSE06 closed several narrow gaps, of up to 0.3 eV, and an optical one of 0.75 eV. A zero can also be false where the real crystal has a lower symmetry."}, "values": {"band_gap_eV": 0.0, "band_gap_with_spin_orbit_eV": 0.0}, "structure": {"cell": {"a": 4.683, "c": 12.024}, "sites": [["Pd", "8g", 0, 0.5, 0.1216], ["Ag", "2a", 0, 0, 0], ["Ag", "4e", 0, 0, 0.2468], ["Sb", "2b", 0, 0, 0.5]], "relaxed_in": "r²SCAN", "starting_structure": "a calculated one from the Alexandria database"}, "ground_state": {"method": "r²SCAN", "program": "dft", "energy_above_hull_meV_per_atom": 35, "band_gap_eV": 0.0, "band_gap_with_spin_orbit_eV": 0.0, "magnetic_order": "none"}, "notes_on_the_results": {"notes": ["When HSE06 is made self-consistent with spin–orbit coupling, there is still no gap."]}, "run_times": {"this_property": ["HSE06 single point with band energies (8 atoms, 147 k-points, bands at 7 k-points): 27 s on 16 vCPUs (AMD EPYC).", "r²SCAN+SOC single point with band energies (8 atoms, 200 k-points, with a search for the band edges over many further k-points): 12 s on 16 vCPUs (AMD EPYC).", "HSE06+SOC single point with band energies (8 atoms, 147 k-points, bands at 2 k-points): 93 s on 32 vCPUs (AMD EPYC).", "Together these used 60 vCPU-minutes."]}}